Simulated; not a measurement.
{"formula": "YMnRu", "space_group": "Imma", "property": "magnetic ground state among collinear orders", "method": {"name": "r²SCAN", "program": "dft", "known_error": "On metals of V to Ni other than oxides and halides in our tests, it told rightly whether a magnet has a net moment or is an antiferromagnet in 82 of 96, made strong magnets' net moments 14% too large on average, and gave moments to 13 of 22 that have no magnetic order. Its competing phases and elements may have used any of our builds. Put on one zero, their energies agreed within 0.13 meV per atom in nine of ten, but about one magnetic run in fifty ended in another state."}, "notes": ["The moments are spins alone, and a site's is that within a sphere whose radius is about 0.4 of its atom's shortest bond.", "Plain r²SCAN's moments in the antiferromagnetic metals that we tested were about right where the measured ones are large, but 1 to 2 μB too high where those are about 2 μB or less. Plain r²SCAN also gives moments, small or large, to many metals that have no magnetic order.", "r²SCAN's large moments on Mn made several metals' volumes over 5% too large in our tests."], "caution": "Some of these results are doubtful; see the notes after them.", "structure": {"cell": {"a": 5.454, "b": 5.183, "c": 7.67}, "sites": [["Y", "4e", 0, 0.25, 0.624], ["Mn", "4a", 0, 0, 0], ["Ru", "4c", 0.25, 0.25, 0.25]], "relaxed_in": "r²SCAN", "starting_structure": "a calculated one from the Alexandria database"}, "values": {"magnetic_order": "antiferromagnetic", "kind_of_order_is_decided_in_this_method": true, "net_moment_μB_per_formula_unit": 0.0, "site_moments_μB": {"Mn": [3.58, -3.58]}, "list_of_orders": [{"order": "the ground state's order (spins opposed in all of the Mn–Mn pairs at 2.59 Å and all at 4.71 Å)", "energy_meV_per_magnetic_atom": -207}, {"order": "spins opposed in all of the Mn–Mn pairs at 2.59 Å and none at 4.71 Å", "energy_meV_per_magnetic_atom": -104}, {"order": "spins opposed in half of the Mn–Mn pairs at 2.59 Å and half at 4.71 Å", "energy_meV_per_magnetic_atom": -96}, {"order": "spins opposed in none of the Mn–Mn pairs at 2.59 Å and all at 4.71 Å", "energy_meV_per_magnetic_atom": -57}, {"order": "parallel spins", "energy_meV_per_magnetic_atom": 0}]}, "ground_state": {"method": "r²SCAN", "program": "dft", "energy_above_hull_meV_per_atom": 0}, "notes_on_the_results": {"notes": ["By their coarse meshes of k-points, the list's energies can be several meV off.", "Spins are opposed in all of the Mn–Mn pairs at 2.59 Å. The spins form alternating (011) layers, 2.1 Å apart.", "This is the lowest state found from 17 collinear starts. The list's distances and energies, per Mn, are from rougher runs with fewer k-points, on one structure close to the final one. With the two compared states relaxed and with the full k-points, this state lies 133 meV per Mn below parallel spins. The list leaves out further states, from −11.9 up."]}}